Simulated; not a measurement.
{"formula": "ErCoO3", "space_group": "Pnma", "property": "lattice thermal conductivity", "of": {"temperature_K": 600}, "method": {"name": "the phonons' Boltzmann equation with three-phonon, four-phonon and isotope scattering, and wave-like tunnelling between branches, on forces from r²SCAN+U", "program": "Our DFT code, phono3py 4.13 and FourPhonon 1.3, with our own scripts for the force constants", "known_error": "In our test of r²SCAN near 300 K on 44 crystals that are bonded in three dimensions, it lay typically 13% above single crystals' measured values and 50% above polycrystals', and one in ten was off by a factor of 2."}, "notes": ["The conductivity is a mean over directions, for the perfect lattice as it is at 0 K, whether or not that survives to this temperature.", "The force constants were fitted to the forces in 70 randomly displaced supercells, with Born charges found by perturbation theory in our DFT code with r²SCAN+U.", "The strongest bonds set the cubic forces' share, which says little of a loosely held atom.", "The carriers' medians are weighted by the heat that each mode carries, and that of the free path needn't be the product of the other two. These medians follow whichever modes still carry the heat, so more scattering can raise them.", "Branches are counted from the lowest at each wavevector.", "The phonons' mesh has 315 wavevectors, and a listed mode's share of the heat is that of all its equivalent wavevectors together. The modes nearest Γ also stand for the longer waves that the mesh misses, so their shares, and those of the lowest frequencies, depend on the mesh.", "Tunnelling between branches is in the conductivity, and is left out of the shares of the heat and of the medians.", "The 4f levels of Er, which scatter phonons and hold heat in a real crystal, are left out.", "Wavevectors q are in the reciprocal axes of the conventional cell.", "Our tests of these vibrations against measurement had no crystal with a partly filled 4f shell in the core.", "The remaining notes are on the crystal's structure and ground state.", "Er is calculated as trivalent, with its 4f electrons held in the core, so their moment and levels are left out. Its PAW file is pslibrary's, regenerated with an added f projector that was set by agreement with VASP.", "In a compound of low-spin Fe, Co or Ni without moments, the gap in r²SCAN+U can be too wide as well as too narrow."], "caution": "The crystal's structure or ground state is in some doubt; see the notes after the results.", "structure": {"cell": {"a": 5.401, "b": 7.308, "c": 5.083}, "sites": [["Er", "4c", 0.0734, 0.25, 0.5205], ["Co", "4a", 0, 0, 0], ["O", "4c", 0.4703, 0.25, 0.3968], ["O", "8d", 0.1981, 0.5515, 0.3081]], "relaxed_in": "r²SCAN+U (U = 2.3 eV on Co)", "starting_structure": "a measured one from the Crystallography Open Database"}, "values": {"conductivity_W_per_m_K": 5.1, "conductivity_by_axis_W_per_m_K": {"a": 5.3, "b": 4.9, "c": 5.0}, "isotopically_pure_conductivity_W_per_m_K": 5.1, "conductivity_in_100_nm_grains_W_per_m_K": 3.8, "conductivity_by_axis_within_one_100_nm_grain_W_per_m_K": {"a": 4.0, "b": 3.8, "c": 3.5}, "frequency_below_which_heat_is_carried_in_100_nm_grains_cm-1": {"50%": 83, "90%": 322}, "percent_of_heat_by_the_lowest_three_branches_in_100_nm_grains": 62, "lattice_thermal_diffusivity_mm2_per_s": 1.3, "isochoric_heat_capacity_MJ_per_m3_K": 3.8, "heat_carriers": {"median_free_path_nm": 33, "median_speed_km_per_s": 3.1, "median_lifetime_ps": 8.2, "percent_of_heat_capacity_that_carries_half_the_heat": 0.52}, "frequency_below_which_heat_is_carried_cm-1": {"50%": 71, "90%": 286}, "percent_of_heat_by_frequency_cm-1": {"0 to 50": 28, "50 to 100": 45, "100 to 150": 7, "150 to 200": 1, "200 to 250": 6, "250 to 300": 4, "300 to 350": 3, "350 to 400": 1, "400 to 450": 1, "over 450": 4}, "percent_of_heat_by_branch": {"1": 23, "2": 21, "3": 28, "4": 2, "5": 2, "6": 1, "7 to 60": 23}, "modes_that_carry_the_most_heat": [{"branch": 3, "at": "q = (0, 0, 1/9)", "equivalent_wavevectors": 2, "frequency_cm-1": 45, "speed_km_per_s": 5.9, "lifetime_ps": 44, "percent_of_heat": 6.4}, {"branch": 3, "at": "q = (1/7, 0, 0)", "equivalent_wavevectors": 2, "frequency_cm-1": 54, "speed_km_per_s": 5.7, "lifetime_ps": 22, "percent_of_heat": 3.9}, {"branch": 3, "at": "q = (1/7, 0, 1/9)", "equivalent_wavevectors": 4, "frequency_cm-1": 74, "speed_km_per_s": 5.8, "lifetime_ps": 11, "percent_of_heat": 3.3}, {"branch": 3, "at": "q = (1/7, 1/5, 0)", "equivalent_wavevectors": 4, "frequency_cm-1": 81, "speed_km_per_s": 5.5, "lifetime_ps": 11, "percent_of_heat": 3.1}, {"branch": 3, "at": "q = (1/7, 1/5, 1/9)", "equivalent_wavevectors": 8, "frequency_cm-1": 91, "speed_km_per_s": 5.1, "lifetime_ps": 7.2, "percent_of_heat": 3.0}, {"branch": 3, "at": "q = (0, 1/5, 0)", "equivalent_wavevectors": 2, "frequency_cm-1": 60, "speed_km_per_s": 6.1, "lifetime_ps": 13, "percent_of_heat": 2.8}, {"branch": 3, "at": "q = (0, 1/5, 1/9)", "equivalent_wavevectors": 4, "frequency_cm-1": 71, "speed_km_per_s": 5.5, "lifetime_ps": 8.2, "percent_of_heat": 2.3}, {"branch": 1, "at": "q = (0, 1/5, 1/9)", "equivalent_wavevectors": 4, "frequency_cm-1": 41, "speed_km_per_s": 3.3, "lifetime_ps": 23, "percent_of_heat": 2.3}], "heat_capacity_weighted_anharmonic_linewidth_percent_of_frequency": 2.8, "cubic_forces_at_classical_thermal_displacements_percent_of_harmonic": 20, "four_phonon_percent_of_heat_carrying_phonons_scattering": 9, "tunnelling_percent_of_conductivity": 10}, "ground_state": {"method": "r²SCAN+U", "program": "our DFT code", "energy_above_hull_meV_per_atom": 0, "magnetic_order_without_4f_moments": "none"}, "notes_on_the_results": {"notes": ["The conductivity would be 10% higher without four-phonon scattering, and unchanged in the relaxation-time approximation.", "Our own correction for the longest sound waves, which phono3py's mesh samples poorly, gives 15% of the conductivity.", "The grains' walls are taken to scatter every phonon. The conductivity in grains includes 0.51 W/(m K) of tunnelling, which was calculated again with the walls' scattering added to the modes' widths. The values by axis within one grain include tunnelling.", "Tunnelling isn't calculated again for the mean values without four-phonon scattering and with one isotope of each element, but is held at 0.50 W/(m K).", "By the fitted force constants, the lowest optical mode at Γ is 95 cm⁻¹, moving the atoms mostly along b, with 88% of its kinetic energy on Er; and the lowest mode of the waves that double the cell, at q = (0, 1/2, 0), is 69 cm⁻¹, moving the atoms mostly along c, with 72% of its kinetic energy on Er, 14% on Co and 13% on O. A mode can be low because its atoms are heavy, so these shares needn't show which atom is held most loosely.", "A separate calculation of its harmonic spectrum, by frozen waves, found no imaginary mode at its own wavevectors.", "The remaining notes are on the crystal's structure and ground state.", "Learned potentials relaxed some other structures of this formula and put them higher, and DFT didn't calculate them, so one may still be lower."]}, "run_times": {"this_property": ["Drawing of randomly displaced supercells: 2 s on 4 vCPUs (AMD EPYC).", "Our DFT code, r²SCAN+U single point, 74 runs: from 15 s (60 atoms, 12 k-points) to 2.0 min (100 atoms, 12 k-points) on 16 vCPUs (Intel Xeon), summing to 48 min.", "Our DFT code, r²SCAN+U DFPT permittivity and Born charges with their ground state (20 atoms, 72 k-points, 288-point k-mesh for the field's response in a reduced basis): 3.4 min on 16 vCPUs (Intel Xeon).", "phono3py and FourPhonon, phonon Boltzmann transport with three-phonon scattering and randomly sampled four-phonon processes, after a fit of force constants to given forces (20 atoms, 315 three-phonon q-points): 4.3 min on 16 vCPUs (Intel Xeon).", "Together these used 15 vCPU-hours."]}}